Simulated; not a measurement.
{"formula": "CuGaAl4Se8", "space_group": "P-42m", "property": "effective masses", "method": {"name": "r²SCAN without spin–orbit coupling or phonons, as the bare bands' conductivity masses, averaged over each edge's carriers at 300 K", "program": "The DFT code and BoltzTraP2 26.3.1", "known_error": "In our tests against HSE06 with spin–orbit coupling, r²SCAN's mean masses were 8% off for the electrons of 12 semiconductors and 13% off for the holes of nine, which were mostly too light."}, "notes": ["A carrier's mass is the harmonic mean over directions.", "The distance to the next band is the least at one k-point, among the states within 0.1 eV of the edge.", "Spin–orbit coupling splits a degenerate valence top, and can make the holes' density-of-states mass lighter.", "Values are capped at 50 mₑ. A heavier mass is only rough, and the interpolation's noise can make it far too light.", "The remaining notes are on the crystal's structure and ground state.", "r²SCAN puts Cu's and Ag's filled d levels too high, so such a compound's gap is typically 0.6 to 1.1 eV too narrow, and can close."], "values": {"electron_mass_mₑ": 0.33, "electron_masses_by_direction_mₑ": {"in the ab plane": 0.31, "along c": 0.38}, "electron_density_of_states_mass_mₑ": 0.31, "effective_density_of_conduction_states_at_300_K_per_cm3": 4.3e+18, "conduction_bottom_at": "Γ", "distance_to_the_next_conduction_band_eV": 0.42, "hole_mass_mₑ": 1.5, "hole_masses_by_direction_mₑ": {"in the ab plane": 0.98, "along c": "over 50"}, "hole_density_of_states_mass_mₑ": 4.8, "effective_density_of_valence_states_at_300_K_per_cm3": 2.6e+20, "valence_top_at": "A", "distance_to_the_next_valence_band_eV": 0.0}, "structure": {"cell": {"a": 5.458, "c": 11.204}, "sites": [["Cu", "1a", 0, 0, 0], ["Ga", "1b", 0.5, 0.5, 0.5], ["Al", "4m", 0, 0.5, 0.246], ["Se", "4n", 0.2366, 0.2366, 0.382], ["Se", "4n", 0.2573, 0.2573, 0.876]], "relaxed_in": "r²SCAN", "starting_structure": "a calculated one, made by putting other elements into a structure from the Materials Project or the Crystallography Open Database and relaxing it with the learned potential PET-OMat"}, "ground_state": {"method": "r²SCAN", "program": "dft", "energy_above_hull_meV_per_atom": 9, "magnetic_order": "none"}, "notes_on_the_results": {"notes": ["Holes, whose edge lies at A: 0.98 mₑ in the ab plane and 150 along c, with a harmonic mean of 1.47. Their density-of-states mass, with all bands and valleys, is 4.81 mₑ. Two bands meet at the edge."]}, "run_times": {"this_property": ["r²SCAN single point with band energies, 2 runs (14 atoms, 32 k-points): 16 s (bands at 1 k-point) and 32 s (bands at 30 k-points) on 4 vCPUs (AMD EPYC).", "r²SCAN single point with band energies, 5 runs (14 atoms, 32 k-points): from 22 s (bands at 136 k-points) to 39 s (bands at 320 k-points) on 16 vCPUs (AMD EPYC), summing to 2.5 min.", "BoltzTraP2, band interpolation and Boltzmann transport (14 atoms, 4 bands, 516 irreducible k-points): 11 s on 4 vCPUs (AMD EPYC).", "Together these used 44 vCPU-minutes."]}}